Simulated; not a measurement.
{"formula": "MnPSe4", "space_group": "C2/m", "property": "one free layer's structure and bands, and the energy to peel it off the crystal", "method": {"name": "r²SCAN+rVV10", "program": "dft", "known_error": "Layers with moments or a Hubbard U are all but untested against measurement, and in our tests of r²SCAN+rVV10 on others its exfoliation energies lay within the wide scatter of measurements for three crystals and 35% under the one measurement for a fourth, and of gapless layers only graphene has been compared, whose work function it put 0.3 eV too low."}, "notes": ["The layer's values leave out spin–orbit coupling.", "The free layer keeps the order of spins that it has within the crystal, and no other was tried.", "r²SCAN can give a metal moments that the real one lacks, so the layer's may be false, and so may the bands that it has with them.", "The shortest contact between the crystal's layers is Se–Se.", "The layer was relaxed with about 14 Å of vacuum between its images, keeping its symmetry, and wasn't tested for distortions or unstable vibrations. Its cell is converged to about 0.3% by its stress, with any steps made between relaxations in fixed cells.", "The space group and the ground state are the bulk crystal's, as are the sizes of the errors in the later notes, though their warnings about the method hold for the layer too.", "The remaining notes are on the crystal's structure and ground state.", "Without a U, r²SCAN+rVV10 can turn an insulating sulfide or selenide with moments into a metal, as r²SCAN did GaV₄S₈ in our tests, though most such metals had no gap in HSE06 either.", "r²SCAN+rVV10 can give a metal moments that are too large, or that the real one lacks, and can choose the wrong order."], "caution": "The crystal's structure or ground state is in some doubt; see the notes after the results.", "values": {"exfoliation_energy_meV_per_Å2": 20.4, "exfoliation_energy_meV_per_atom": 72, "layer_band_gap_eV": 0.0, "layer_states_at_fermi_level_per_eV_per_atom": 0.24, "layer_work_function_eV": 5.23, "layer_magnetic_order": "ferromagnetic", "layer_net_moment_μB_per_formula_unit": 2.34, "layer_thickness_between_outermost_nuclei_Å": 2.83, "layer_strain_when_freed_percent": {"least": -0.3, "greatest": -0.2}, "layer_spacing_in_the_crystal_Å": 5.98, "shortest_contact_between_layers_Å": 3.73}, "structure": {"free_layer": {"layer_group_in_its_standard_setting": "p2/m11", "cell": {"a": 3.476, "b": 6.104, "gamma": 90.0}, "columns": ["element", "x", "y", "height_Å", "moment_within_its_sphere_μB"], "atoms": [["Mn", 0.0, 0.0, 0.0, 2.86], ["P", 0.5, 0.5, 0.0, -0.04], ["Se", 0.0, 0.6754, -1.416, -0.1], ["Se", 0.5, 0.1687, -1.39, -0.11], ["Se", 0.5, 0.8313, 1.39, -0.11], ["Se", 0.0, 0.3246, 1.416, -0.1]], "relaxed_in": "r²SCAN+rVV10"}, "bulk_crystal": {"cell": {"a": 12.133, "b": 3.484, "c": 6.123, "beta": 99.46}, "sites": [["Mn", "2a", 0, 0, 0], ["P", "2d", 0, 0.5, 0.5], ["Se", "4i", 0.1182, 0, 0.363], ["Se", "4i", 0.3838, 0, 0.1306]], "relaxed_in": "r²SCAN+rVV10", "starting_structure": "a calculated one from the Alexandria database"}}, "ground_state": {"method": "r²SCAN+rVV10", "program": "dft", "energy_above_hull_meV_per_atom": 74, "magnetic_order": "ferromagnetic", "kind_of_order_is_decided_in_this_method": false}, "notes_on_the_results": {"notes": ["The remaining notes are on the crystal's structure and ground state.", "The magnetic order is undecided, since the lowest states are too close to rank with confidence."]}, "run_times": {"this_property": ["r²SCAN+rVV10 single point, 9 runs (6 atoms, spin-polarised): from 13 s (144 k-points, cell with vacuum) to 54 s (1,584 k-points) on 16 vCPUs (AMD EPYC), summing to 5.5 min.", "r²SCAN+rVV10 relaxation in a fixed cell, 4 runs (6 atoms, 144 k-points, spin-polarised, cell with vacuum): from 17 s to 22 s (both of those: 4 steps) on 16 vCPUs (AMD EPYC), summing to 80 s.", "r²SCAN+rVV10 single point with band energies (6 atoms, 144 k-points, bands at 182 k-points, spin-polarised, cell with vacuum): 20 s on 16 vCPUs (AMD EPYC).", "Together these used 1.9 vCPU-hours."]}}